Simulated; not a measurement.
{"formula": "CaMgTl2", "space_group": "Fm-3m", "property": "relaxed structure and formation energy", "method": {"name": "r²SCAN", "program": "our DFT code", "known_error": "On alloys and other crystals with few anions or none in our tests, it missed measured formation enthalpies by 0.05 eV per atom and volumes by 1.5% on average. Its competing phases and elements may have used any of our builds. Put on one zero, their energies agreed within 0.13 meV per atom in nine of ten, but about one magnetic run in fifty ended in another state."}, "notes": ["A learned potential took the relaxation's first steps, and DFT finished it. No distortion of lower symmetry was looked for, except any that an order of spins or orbitals brings, so the crystal may be unstable against one.", "The values with spin–orbit coupling rest on a further run, with no atom moved. All the others leave it out. In our tests on six compounds, our DFT code and VASP differed by 0.01 eV per atom on average in the coupling's effect on the formation energy.", "The hull is built from a list of measured and predicted phases of these elements, in the same method. Most of those were relaxed by a learned potential and then loosely by DFT, which in a few left the potential's cell as it was.", "Without spin–orbit coupling, which lowers free atoms of Tl, Pb, Bi and Po, the cohesive energy is too high.", "The states at the Fermi level are averaged over about 0.1 eV.", "The formation energy is relative to fcc Ca, hcp Mg and hcp Tl.", "Our list of phases has no other structure of this formula, so none was compared.", "The relaxed crystal is itself among the listed phases, one from the Materials Project."], "values": {"formation_energy_eV_per_atom": -0.326, "energy_above_hull_meV_per_atom": 0, "cohesive_energy_eV_per_atom": 2.32, "band_gap_eV": 0.0, "states_at_fermi_level_per_eV_per_atom": 0.22, "unenhanced_sommerfeld_coefficient_mJ_per_K2_per_mol_of_atoms": 0.52, "density_g_per_cm3": 7.57, "volume_Å3_per_atom": 25.95, "magnetic_order": "none", "formation_energy_with_spin_orbit_eV_per_atom": -0.369, "band_gap_with_spin_orbit_eV": 0.0, "states_at_fermi_level_with_spin_orbit_per_eV_per_atom": 0.22, "dimensions_of_bonding": 3, "is_polar": false, "nearest_neighbours_Å": {"Ca–Tl": 3.23, "Mg–Tl": 3.23}, "neighbours": {"Ca": "8 Tl at 3.23 Å and 6 Mg at 3.73 Å", "Mg": "8 Tl at 3.23 Å and 6 Ca at 3.73 Å", "Tl": "4 Ca at 3.23 Å, 4 Mg at 3.23 Å and 6 Tl at 3.73 Å"}, "lowest_mixture_of_other_formulas": [{"formula": "CaTl2", "space_group": "P6_3/mmc", "share_of_atoms": 0.5, "formation_energy_eV_per_atom": -0.371, "structure_is_by_analogy": true}, {"formula": "Ca2Mg12Tl7", "space_group": "P-3", "share_of_atoms": 0.35, "formation_energy_eV_per_atom": -0.164, "structure_is_from": "Alexandria"}, {"formula": "CaMgTl", "space_group": "P-62m", "share_of_atoms": 0.15, "formation_energy_eV_per_atom": -0.384, "structure_is_from": "OQMD"}], "energy_above_that_mixture_meV_per_atom": -26}, "structure": {"cell": {"a": 7.46}, "sites": [["Ca", "4a", 0, 0, 0], ["Mg", "4b", 0.5, 0.5, 0.5], ["Tl", "8c", 0.25, 0.25, 0.25]], "relaxed_in": "r²SCAN", "before_relaxation": {"source": "a calculated one from the Materials Project", "space_group": "Fm-3m", "cell": {"a": 7.459}, "sites": [["Ca", "4a", 0, 0, 0], ["Mg", "4b", 0.5, 0.5, 0.5], ["Tl", "8c", 0.25, 0.25, 0.25]]}}, "notes_on_the_results": {"notes": ["No moments survive from a start with parallel spins.", "It has no gap, as the valence and conduction bands overlap, by at least 0.33 eV.", "With spin–orbit coupling it has no gap, as the valence and conduction bands overlap by at least 0.08 eV. Without it there is none, as they overlap by at least 0.33 eV. The two overlaps come from different k-points, so a change in them needn't all be the coupling's."]}, "run_times": {"relaxation_and_ground_state": ["The learned potential PET-MAD, first guess at the structure, which DFT may not use (4 atoms): 14 s on 4 vCPUs (AMD EPYC).", "Our DFT code, r²SCAN single point, 3 runs (4 atoms): from 3 s (7×7×7 k-mesh, light settings) to 4 s (7×7×7 k-mesh, spin-polarised, light settings) on 4 vCPUs (Intel Xeon), summing to 11 s.", "Our DFT code, r²SCAN relaxation, 3 runs (4 atoms, 4 steps): from 4 s (6×6×6 k-mesh) to 18 s (13×13×13 k-mesh) on 4 vCPUs (Intel Xeon), summing to 26 s.", "Our DFT code, r²SCAN single point with band energies, 4 runs (4 atoms, 432 k-points): from 6 s (bands at 48 k-points) to 8 s (bands at 80 k-points) on 4 vCPUs (Intel Xeon), summing to 30 s.", "Our DFT code, r²SCAN single point with density of states (4 atoms, 11×11×11 k-mesh): 7 s on 4 vCPUs (Intel Xeon).", "Our DFT code, r²SCAN+SOC single point with density of states (4 atoms, 11×11×11 k-mesh): 17 s on 16 vCPUs (Intel Xeon).", "Our DFT code, r²SCAN+SOC single point with band energies (4 atoms, 11×11×11 k-mesh, bands at 11 k-points): 6 s on 16 vCPUs (Intel Xeon).", "Together these used 12 vCPU-minutes."]}}